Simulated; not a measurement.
{"what": "Modifying a surface, as before an etch: O replaced by 2 F, on bare monoclinic HfO₂(-111)", "coverage": "2 exchanges in the cell, which is 1.5 per nm², or 2/3 for each (1×1) cell of the unreconstructed face", "series": "The coverage changes, through 1, 2, 4, 7, 9 and 14 in the cell.", "method": "Plane-wave PAW DFT in our DFT code, with a smooth cutoff centred on 570 eV, a Γ-centred 2×2 mesh, a dipole correction, and Gaussian smearing of 0.02 eV, extrapolated to zero. Slabs and gases were relaxed in r²SCAN+rVV10. RPBE, rev-vdW-DF2 and HSE06 are single points on the r²SCAN+rVV10 structures and lattice, and of those only rev-vdW-DF2 has dispersion. The cell keeps the untreated lattice, so a modified layer can be strained. Energies have no zero-point, thermal or spin–orbit terms, and none is a barrier. Each slab's energy had a search for lower electronic states, spin-polarised ones included (a lighter one in HSE06). Each gas is the lowest of a few shapes, in each functional's own lowest spin, which needn't be the measured ground state.", "starting_surface": "Hf₃₆O₇₂, over 131.0 Å². The slab was cut from the bulk crystal, with 3 trilayers, of which the lowest is held. Its back is bare and relaxed.", "search": "Basin hopping with short anneals, on the learned potentials PET-MAD-XS and PET-MAD-S (1.6), which have no spin, tried 5,470 structures, with the added atoms on the surface, in its bonds and beneath it. The lowest structures on like materials, at a lower coverage (repeated at other sites) and with other added elements were also tried here, first on a learned potential. The surface's own atoms could move, but none was added or lost beyond the exchange, which fixes only the net composition. A structure didn't count if a molecule had come off, if two like added atoms had bonded, if one lay among the held atoms, or if it stood over 6 Å above the starting top. DFT calculated 16 of them and relaxed 16, with PET-MAD-S choosing the optimiser's steps. The lowest in this cell needn't be the real surface's form, nor one that it can reach.", "known_errors": "This surface's values haven't been checked against measurements. On elemental metals, r²SCAN+rVV10 overbound 14 measured adatoms by a mean 12% of their bonds (0.41 eV), and RPBE erred by 5%. Against nine measured enthalpies of reactions among main-group gases, the bare electronic energies were off by a mean 2% (0.16 eV) in r²SCAN+rVV10, 8% in RPBE, 5% in rev-vdW-DF2 and 2% in HSE06. Against four of tungsten's fluorides, which also lack spin–orbit coupling, r²SCAN+rVV10 overbound by a mean 7% (0.9 eV). Removal energies haven't been checked against measurements, and aren't etch rates. They can jump by several eV between coverages, with how well the hole heals. Of about 1,600 whose remaining atoms another calculation also reached, a fifth were over 10% lower with the rest in its lowest known form. RPBE's removal energies can be far below the others'. In one test each on Si, TiN and HfO₂, relaxing the slabs in RPBE at its own volume raised them by 1, 5 and 19% (up to 0.65 eV), which closed under a fifth of that difference. A second search, twice as hard and from another seed, ended over 0.05 eV a cell above or below the first in 3 of 78 plain overlayers, and in 33 of 76 rebuilt layers. Those 33 differed by a median 3% of the mean reaction energy (0.04 eV), and four by over 10%. On the same structures and one k-point, VASP differed from our DFT code by a mean 0.7% in both 173 reaction energies (0.01 eV) and 100 removal energies (0.03 eV).", "lowest_structure_in_r²SCAN+rVV10": "The added atoms lie on the surface, and break none of its back bonds.", "reaction_energies_eV (negative is downhill)": [{"reaction": "O(surface) + 2 HF(g) → 2 F(surface) + H₂O(g)", "mean_from_the_starting_surface": {"r²SCAN+rVV10": -2.63, "RPBE": -1.87, "rev-vdW-DF2": -2.31, "HSE06": -2.27}, "methods_on_its_sign": "they agree", "mean_from_1_to_2_in_the_cell": {"r²SCAN+rVV10": -2.56, "RPBE": -1.81, "rev-vdW-DF2": -2.25, "HSE06": -2.22}}, {"reaction": "O(surface) + F₂(g) → 2 F(surface) + 1/2 O₂(g)", "mean_from_the_starting_surface": {"r²SCAN+rVV10": -5.77, "RPBE": -4.9, "rev-vdW-DF2": -5.31, "HSE06": -5.47}, "methods_on_its_sign": "they agree"}], "taking_off_an_atom": {"about": "The energy to take one atom of the surface into the gas, alone or with ligands from within 5 Å. PET-MAD-S ranked up to 12 unlike atoms that have enough within that reach, mostly with only their own and the nearest others, and DFT relaxed what the easiest of those left behind. That had no further search, so each value is an upper bound on its reaction's energy in this cell. A lone atom was taken from a modified site. Bonds and moves are net changes, since a like atom can drop into the hole. Only these products were tried.", "from_this_surface": [{"leaves_as": "HfF₄(g)", "its_unpaired_electrons_in_r²SCAN+rVV10": 0, "energy_eV": {"r²SCAN+rVV10": 8.4, "RPBE": 4.45, "rev-vdW-DF2": 7.16, "HSE06": 6.85}, "methods_on_the_sign": "they agree", "bonds_cut": {"Hf–O": 6, "Hf–F": 6}, "its_ligands": "It had none of its 4 ligands, and took 4 from other atoms.", "atoms_tried": 3, "largest_move_of_the_rest_Å": 1.16}]}, "the_modified_layer": {"about": "All in r²SCAN+rVV10, as means over each group. For the surface's own atoms, two numbers are the values before and after the modification. Bonds are judged by distance. A back bond joins two of the starting surface's atoms, other than H and terminal groups, and counts as broken once it's 25% longer or another atom has gone into it. ICOHP (more negative for a stronger covalent bond, and not a bond energy) and the bond order ICOBI come from our DFT code's own, still provisional projection, and compare only between bonds of the same elements. Bader's charges are left out where their basins are in doubt. Löwdin's depend on the projection, and show only trends.", "added_atoms": [{"atoms": "2 F, bonded to 1 Hf", "height_over_those_Å": 1.59, "Bader_charge_e": -0.78, "Löwdin_charge_e": -0.5, "F–Hf": {"length_Å": 2.029, "ICOHP_eV": -5.21, "ICOBI": 0.56}}, {"atoms": "2 F, bonded to 2 Hf", "height_over_those_Å": 1.27, "Bader_charge_e": -0.77, "Löwdin_charge_e": -0.46, "F–Hf": {"length_Å": 2.137, "range_Å": [2.1, 2.16], "ICOHP_eV": -3.92, "ICOBI": 0.4}}], "lowest_and_highest_added_atom_over_the_starting_top_Å": [0.0, 0.28], "mean_distance_to_the_nearest_like_added_atom_Å": {"F": 3.78}, "the_surface's_atoms": [{"atoms": "6 Hf, bonded to 1 F of the added atoms", "rise_Å": -0.02, "Bader_charge_e": [2.69, 2.75], "change_of_Löwdin_charge_e": 0.06, "back_bonds_an_atom": {"before": 6.3, "kept": 5.7, "lost_in_the_exchange": 0.7}, "kept_back_bonds": {"to": "O", "length_Å": [2.158, 2.146], "ICOHP_eV": [-4.35, -4.44], "ICOBI": [0.532, 0.545]}}], "broken_back_bonds_in_the_cell": 0}, "levels_eV": {"about": "The edges are the highest filled and lowest empty levels on the mesh, from the vacuum over the top face. The whole slab's are often states of its untreated back. They are a thin slab's, which may be surface states, and aren't the bulk's ionisation energy or electron affinity.", "edges": {"r²SCAN+rVV10": {"before": {"whole_slab": [-6.84, -2.36]}, "after": {"whole_slab": [-6.96, -2.47]}}, "HSE06": {"before": {"whole_slab": [-7.53, -1.91]}, "after": {"whole_slab": [-7.65, -2.03]}}}, "rise_of_the_vacuum_level_over_the_held_atoms'_potential": {"r²SCAN+rVV10": 0.11, "RPBE": 0.12, "rev-vdW-DF2": 0.11, "HSE06": 0.12}}, "other_structures": {"others_that_r²SCAN+rVV10_relaxed_to_within_0.01_to_0.2_eV_a_cell": 2, "some_with_other_sites_or_bonds (which needn't be the next lowest)": [{"r²SCAN+rVV10_energy_above_this_one_eV_a_cell": 0.38, "added_atoms": "3 F bonded to 2 Hf; 1 F bonded to 1 Hf. Broken bonds of the surface's own: 0."}]}, "structure": {"about": "Relaxed in r²SCAN+rVV10, in Cartesian Å, and without its 62 deepest atoms.", "cell": [[11.87, 0.0, 0.0], [-4.945, 11.033, 0.0], [0.0, 0.0, 28.0]], "added": ["F 8.07 3.23 11.06", "F -3.02 10.60 11.04", "F 1.06 9.99 10.80", "F 0.39 2.54 10.78"], "others": ["O 6.58 6.24 10.76", "O 3.93 9.05 10.29", "O -2.28 5.38 10.26", "O 3.29 1.73 10.23", "O 3.90 5.31 10.17", "O 9.72 1.56 10.09", "O -1.47 8.91 10.06", "O 6.42 8.91 9.97", "O 5.72 1.52 9.93", "O 0.16 5.12 9.92", "Hf 5.13 7.20 9.86", "Hf -0.64 10.88 9.85", "Hf -1.30 3.50 9.82", "O 0.96 7.51 9.64", "Hf -1.07 6.92 9.59", "Hf 5.17 10.62 9.56", "Hf 4.50 3.28 9.54", "Hf -3.55 9.43 9.46", "Hf 7.63 2.08 9.46", "Hf 7.70 5.47 9.35", "Hf 2.03 5.69 9.32", "Hf 2.19 9.10 9.21", "O 0.19 0.19 9.20", "Hf 1.50 1.73 9.19", "O 6.41 3.87 9.16", "O -3.16 7.40 8.89", "O 8.04 0.05 8.88", "O 2.44 3.70 8.81", "O 3.25 7.29 8.59", "O 8.92 3.58 8.58", "O -2.28 10.96 8.56", "O 0.44 10.15 8.33", "O -0.19 2.84 8.30", "O 6.08 6.58 8.26", "O -1.07 6.57 7.64", "O 5.10 10.17 7.62", "O 4.44 2.81 7.60", "O -3.97 9.29 7.29", "O 7.23 1.94 7.27", "O 1.62 5.62 7.27", "O 2.42 9.20 7.07", "O 8.04 5.53 7.06", "O 1.76 1.83 7.05", "Hf -2.85 7.46 6.78"]}, "run_times": ["r²SCAN+rVV10 relaxation of the starting surface in our DFT code, with other functionals' single points (108 atoms): 774 s on 16 vCPUs (AMD EPYC).", "r²SCAN+rVV10 relaxations of a gas in our DFT code, with other functionals' single points, 5 runs (2 to 5 atoms): 143 to 1,851 s each on 8 vCPUs (AMD EPYC).", "relaxations with the treatment undone, on the learned potential PET-MAD-S (1.6): 129 s on 16 vCPUs (AMD EPYC).", "HSE06 single points in our DFT code, from r²SCAN+rVV10's states, 2 runs (108 to 110 atoms): 64 to 110 s each on one H200.", "basin hopping on the learned potentials PET-MAD-XS and PET-MAD-S (1.6), 2 runs (110 atoms): 1,102 to 1,274 s each on 16 vCPUs (AMD EPYC).", "r²SCAN+rVV10 relaxations of a coverage's candidates in our DFT code, with other functionals' single points (110 atoms): 3,122 s on 16 vCPUs (AMD EPYC).", "relaxations with a learned potential, and not DFT, 3 runs (110 atoms): 3 s each on one shared H100.", "r²SCAN+rVV10 relaxations of the surfaces that products leave behind, in our DFT code, with other functionals' single points (105 atoms): 648 s on 16 vCPUs (AMD EPYC)."]}